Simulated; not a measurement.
{"formula": "In2O3", "crystal": "In2O3", "space_group": "Ia-3", "property": "how much a point defect lowers the lattice thermal conductivity", "of": {"defect": "As on In's site", "site": "8a (0, 0, 0)", "charge": 2, "unpaired_electrons": 0, "guest's_distance_from_that_site_in_r²SCAN_Å": 0.0, "masses_amu": {"As": 74.9, "In": 114.8}, "1e20_per_cm3_as_percent_of_the_atoms": 0.13}, "series": ["Defects on In's site in In2O3, at a charge of +2, as scatterers of heat", "As on In's site in In2O3, at each charge, as a scatterer of heat", "As on In's site in different crystals, at a charge of +2, as a scatterer of heat"], "method": {"programs": "VASP 6.6.1 for the forces, phono3py 4.13 for three-phonon scattering and the Boltzmann equation, FourPhonon 1.3 for four-phonon scattering, and our own scripts for the sum over the three lowest branches, isotope scattering (by Tamura's formula), relaxations, force constants and T-matrix", "steps": ["The defect's spin and starting structure were taken from a separate search of ours in VASP, among several structures.", "It was relaxed in r²SCAN in supercells of 80 and 160 sites, and from r²SCAN's structure in HSE06 and in PBEsol in 80, each at that method's own lattice constants, in a uniform background charge. Its distances and stretching constants are given for the large supercell in r²SCAN, and for the small one in the other two.", "In each of those, force constants were calculated for the guest and its first neighbours, and for any far-moved or spin-bearing atoms and their neighbours, by moves of ±0.02 Å, with symmetry used for equivalent atoms. In r²SCAN's small supercell that was done for the nearest 13 atoms, out to about the second neighbours, and every method takes the outer ones' part from there. HSE06 and PBEsol take the change from the small supercell to the large one from r²SCAN. Further out, to about 9 Å, the change in the force constants comes from the defect's strain and the pure crystal's third-order constants.", "Each phonon's rate of scattering is the T-matrix's, which holds to all orders for one defect in an endless crystal (after Mingo and others, 2010). It's averaged over the defect's orientations, multiplied by the concentration, and added to the phonon's other rates. A rate that is given for a frequency is a weighted mean over the phonons within about 12% of it, each scaled to it as the fourth power (or within about 20% and as the square, for the pure crystal's). So near a sharp resonance it can be far from the rate at that very frequency. Mass and bonds interfere, so their separate parts don't add up to the whole. A resonance here is a frequency at which one scattering channel's phase shift rises through an odd multiple of π/2, where that channel scatters as strongly as it can. It may be sharp or very broad, and is counted only if the shift goes on by at least 0.1π before it falls back. The shifts are found with the crystal's spectrum smoothed over about 0.2% of its highest frequency, so a resonance that needs a sharper feature of that spectrum, such as a flat band's edge, isn't counted. In 200 tests on coarser grids of frequencies and wavevectors, 96% gave the same result within 3%. In the others the lowest resonance moved by up to 60%, or was found on only one grid.", "The pure crystal was relaxed in each method, at 0 K and with no thermal expansion. HSE06's was relaxed in r²SCAN with the hybrid's change in the forces and stress added, as found in a supercell of 80 atoms.", "Its harmonic force constants come from moving each atom by ±0.02 Å, in r²SCAN in a supercell of 160 atoms. HSE06's and PBEsol's are those, plus the method's own difference from r²SCAN in 80 atoms. Each supercell has one k-point, away from Γ, and a cutoff of 420 eV. The dipoles' long-range part has VASP's Born charges in PBEsol, and the electronic permittivity in r²SCAN from our DFT code. It's multiplied by 1.06 in HSE06 and 0.88 in PBEsol, as fitted to their distant force constants.", "Its third- and fourth-order constants were fitted to the forces in small, randomly shaken supercells, in r²SCAN and in PBEsol. HSE06 has no fit of its own. It takes r²SCAN's, with the third order multiplied by 1.03, the ratio of the two methods' cubic forces in one shaken supercell.", "The conductivity is the lattice's alone, with three-phonon, four-phonon and natural isotope scattering, and is a mean over directions unless one is named. Relaxation times were summed over a mesh of 343 wavevectors, except in the three lowest branches, which our own script summed over 6,000 distinct ones that crowd towards Γ. There the three- and four-phonon rates are interpolated, with the three-phonon ones near Γ calculated on meshes two and four times as fine. For longer waves than were calculated, both are taken to fall as the square of the frequency. What the full solution of the Boltzmann equation adds to the relaxation times' result was taken from a mesh of 125 wavevectors, and the tunnelling between branches was added."], "known_error": "This method missed our pass mark against measurements at 300 K. For 11 impurities that give few free carriers, r²SCAN's added thermal resistivity is typically off by a factor of 1.6, either way, where the mark was 1.5. The worst three are off by 2.5 to 3, and the conductivity itself typically by 22%. Of 21 pairs of their samples that differ clearly, 15 are in the right order. A twelfth impurity gave no result. No oxide is in that check. It's much worse for dopants that give free carriers. For five in Si, 3C-SiC and GaN, the measured added resistivity is typically four times r²SCAN's, and can be far more, probably because the carriers' own scattering is left out. So these values aren't those of a crystal with that many free carriers. The change in the force constants is cut off beyond the nearest atoms, in every method alike. Against r²SCAN's own forces for a frozen sound wave, on ten dopants, that put the bonds' part of the scattering off by about 10% in the middle of the acoustic band, and by a typical factor of 1.5 (2.7 at worst) at the lowest frequencies tested, either way. Against published calculations of 12 defects, r²SCAN's added resistivity is within 40% for nine. For three shallow dopants it's about two to four times smaller than theirs, which we haven't explained."}, "results": {"r²SCAN": {"mean_conductivity_at_300_K_without_free_carriers_W_per_m_K": {"pure": 12.9, "1e17 per cm³": 12.9, "1e18 per cm³": 12.9, "1e19 per cm³": 12.8, "1e20 per cm³": 11.9, "1e21 per cm³": 8.49}, "defects_per_cm3_that_lower_it_by": {"a tenth": 1.4e+20, "half": "over 1e21"}, "with_1e20_defects_per_cm3": {"fall_at_300_K_percent": 7.9, "added_thermal_resistivity_at_300_K_m_K_per_kW": 6.6, "conductivity_at_300_K_with_part_of_the_scattering_W_per_m_K": {"the change of mass alone": 12.7, "the change of the bonds alone": 12.0}, "other_conductivities_W_per_m_K": {"at 200 K": {"pure": 22.4, "with_defects": 19.5}, "at 400 K": {"pure": 9.29, "with_defects": 8.77}, "at 600 K": {"pure": 6.12, "with_defects": 5.91}, "with boundaries that limit free paths to 20 nm, at 300 K": {"pure": 3.85, "with_defects": 3.54}, "with boundaries that limit free paths to 100 nm, at 300 K": {"pure": 6.41, "with_defects": 5.83}, "with boundaries that limit free paths to 1000 nm, at 300 K": {"pure": 10.1, "with_defects": 9.25}}, "below_which_half_of_the_heat_is_carried_by_relaxation_times_at_300_K": {"frequency_THz": {"pure": 1.6}, "free_path_nm": {"pure": 140}}, "mean_scattering_rates_of_phonons_at_300_K_per_ns": {"0.5 THz": {"by_the_defects": 0.012, "by_their_mass_alone": 0.0019, "by_their_bonds_alone": 0.01, "in_the_pure_crystal": 4.0}, "1 THz": {"by_the_defects": 0.2, "by_their_mass_alone": 0.029, "by_their_bonds_alone": 0.16, "in_the_pure_crystal": 14}, "1.5 THz": {"by_the_defects": 1.1, "by_their_mass_alone": 0.15, "by_their_bonds_alone": 0.87, "in_the_pure_crystal": 30}, "2 THz": {"by_the_defects": 3.8, "by_their_mass_alone": 0.54, "by_their_bonds_alone": 3.2, "in_the_pure_crystal": 52}, "3 THz": {"by_the_defects": 34, "by_their_mass_alone": 6.2, "by_their_bonds_alone": 33, "in_the_pure_crystal": 110}, "4 THz": {"by_the_defects": 77, "by_their_mass_alone": 13, "by_their_bonds_alone": 75, "in_the_pure_crystal": 190}}}, "lowest_resonance": {"frequency_THz": 3.9}, "the_guest's_neighbours": [{"to": "6 O", "distance_Å": 1.89, "stretching_constant_eV_per_Å2": 4.1}], "In's_neighbours_in_the_pure_crystal": [{"to": "6 O", "distance_Å": 2.19, "stretching_constant_eV_per_Å2": 4.3}], "principal_stiffnesses_against_moving_that_atom_alone_eV_per_Å2": {"As": [23.1, 28.0, 28.0], "In in the pure crystal": [10.5, 19.1, 19.1]}}, "HSE06": {"mean_conductivity_at_300_K_without_free_carriers_W_per_m_K": {"pure": 12.3, "1e17 per cm³": 12.3, "1e18 per cm³": 12.3, "1e19 per cm³": 12.2, "1e20 per cm³": 11.4, "1e21 per cm³": 8.17}, "defects_per_cm3_that_lower_it_by": {"a tenth": 1.4e+20, "half": "over 1e21"}, "with_1e20_defects_per_cm3": {"fall_at_300_K_percent": 7.6, "added_thermal_resistivity_at_300_K_m_K_per_kW": 6.7, "conductivity_at_300_K_with_part_of_the_scattering_W_per_m_K": {"the change of mass alone": 12.1, "the change of the bonds alone": 11.4}, "other_conductivities_W_per_m_K": {"at 200 K": {"pure": 21.1, "with_defects": 18.5}, "at 400 K": {"pure": 8.93, "with_defects": 8.44}, "at 600 K": {"pure": 5.99, "with_defects": 5.79}, "with boundaries that limit free paths to 20 nm, at 300 K": {"pure": 3.85, "with_defects": 3.54}, "with boundaries that limit free paths to 100 nm, at 300 K": {"pure": 6.29, "with_defects": 5.73}, "with boundaries that limit free paths to 1000 nm, at 300 K": {"pure": 9.77, "with_defects": 8.94}}, "below_which_half_of_the_heat_is_carried_by_relaxation_times_at_300_K": {"frequency_THz": {"pure": 1.6}, "free_path_nm": {"pure": 130}}, "mean_scattering_rates_of_phonons_at_300_K_per_ns": {"0.5 THz": {"by_the_defects": 0.013, "by_their_mass_alone": 0.0018, "by_their_bonds_alone": 0.011, "in_the_pure_crystal": 4.2}, "1 THz": {"by_the_defects": 0.21, "by_their_mass_alone": 0.027, "by_their_bonds_alone": 0.17, "in_the_pure_crystal": 14}, "1.5 THz": {"by_the_defects": 1.1, "by_their_mass_alone": 0.14, "by_their_bonds_alone": 0.94, "in_the_pure_crystal": 32}, "2 THz": {"by_the_defects": 3.9, "by_their_mass_alone": 0.5, "by_their_bonds_alone": 3.3, "in_the_pure_crystal": 55}, "3 THz": {"by_the_defects": 38, "by_their_mass_alone": 5.8, "by_their_bonds_alone": 37, "in_the_pure_crystal": 120}, "4 THz": {"by_the_defects": 87, "by_their_mass_alone": 14, "by_their_bonds_alone": 86, "in_the_pure_crystal": 210}}}, "lowest_resonance": {"frequency_THz": 3.9}, "the_guest's_neighbours": [{"to": "6 O", "distance_Å": 1.88, "stretching_constant_eV_per_Å2": 4.6}], "In's_neighbours_in_the_pure_crystal": [{"to": "6 O", "distance_Å": 2.18, "stretching_constant_eV_per_Å2": 4.2}], "principal_stiffnesses_against_moving_that_atom_alone_eV_per_Å2": {"As": [24.9, 30.3, 30.3], "In in the pure crystal": [10.6, 19.2, 19.2]}}, "PBEsol": {"mean_conductivity_at_300_K_without_free_carriers_W_per_m_K": {"pure": 12.2, "1e17 per cm³": 12.2, "1e18 per cm³": 12.2, "1e19 per cm³": 12.1, "1e20 per cm³": 11.2, "1e21 per cm³": 8.04}, "defects_per_cm3_that_lower_it_by": {"a tenth": 1.4e+20, "half": "over 1e21"}, "with_1e20_defects_per_cm3": {"fall_at_300_K_percent": 7.8, "added_thermal_resistivity_at_300_K_m_K_per_kW": 6.9, "conductivity_at_300_K_with_part_of_the_scattering_W_per_m_K": {"the change of mass alone": 12.0, "the change of the bonds alone": 11.3}, "other_conductivities_W_per_m_K": {"at 200 K": {"pure": 21.1, "with_defects": 18.4}, "at 400 K": {"pure": 8.81, "with_defects": 8.32}, "at 600 K": {"pure": 5.85, "with_defects": 5.65}, "with boundaries that limit free paths to 20 nm, at 300 K": {"pure": 3.67, "with_defects": 3.38}, "with boundaries that limit free paths to 100 nm, at 300 K": {"pure": 6.1, "with_defects": 5.55}, "with boundaries that limit free paths to 1000 nm, at 300 K": {"pure": 9.62, "with_defects": 8.78}}, "below_which_half_of_the_heat_is_carried_by_relaxation_times_at_300_K": {"frequency_THz": {"pure": 1.5}, "free_path_nm": {"pure": 130}}, "mean_scattering_rates_of_phonons_at_300_K_per_ns": {"0.5 THz": {"by_the_defects": 0.015, "by_their_mass_alone": 0.002, "by_their_bonds_alone": 0.012, "in_the_pure_crystal": 4.2}, "1 THz": {"by_the_defects": 0.24, "by_their_mass_alone": 0.032, "by_their_bonds_alone": 0.19, "in_the_pure_crystal": 14}, "1.5 THz": {"by_the_defects": 1.3, "by_their_mass_alone": 0.17, "by_their_bonds_alone": 1.0, "in_the_pure_crystal": 31}, "2 THz": {"by_the_defects": 4.4, "by_their_mass_alone": 0.61, "by_their_bonds_alone": 3.7, "in_the_pure_crystal": 56}, "3 THz": {"by_the_defects": 42, "by_their_mass_alone": 7.1, "by_their_bonds_alone": 41, "in_the_pure_crystal": 120}, "4 THz": {"by_the_defects": 79, "by_their_mass_alone": 13, "by_their_bonds_alone": 73, "in_the_pure_crystal": 190}}}, "lowest_resonance": {"frequency_THz": 3.8}, "the_guest's_neighbours": [{"to": "6 O", "distance_Å": 1.9, "stretching_constant_eV_per_Å2": 4.1}], "In's_neighbours_in_the_pure_crystal": [{"to": "6 O", "distance_Å": 2.19, "stretching_constant_eV_per_Å2": 4.2}], "principal_stiffnesses_against_moving_that_atom_alone_eV_per_Å2": {"As": [21.7, 26.6, 26.6], "In in the pure crystal": [9.8, 18.2, 18.2]}}}, "agreement": "At 300 K, 1e20 of these defects per cm³ lower the mean conductivity by 7.9% in r²SCAN, 7.6% in HSE06 and 7.8% in PBEsol. So the methods agree closely on the added resistivity, whose largest value is 1.05 times the smallest. Beside that of the In that it replaces, the guest's mean stiffness is 62% higher in r²SCAN, 75% higher in HSE06 and 62% higher in PBEsol. In every method the change of the bonds alone scatters more than that of mass. The lowest resonance is at 3.9 THz in r²SCAN, 3.9 THz in HSE06 and 3.8 THz in PBEsol.", "structure": {"host": {"cell_in_Å": {"r²SCAN": {"a": 10.176}, "HSE06": {"a": 10.151}, "PBEsol": {"a": 10.17}}, "sites_in_r²SCAN": [["In", "8a", 0.0, 0.0, 0.0], ["In", "24d", 0.2838, 0.0, 0.25], ["O", "48e", 0.0954, 0.1402, 0.6321]], "starting_structure": "a measured one from the Crystallography Open Database"}, "the_guest's_place_in_r²SCAN_as_fractions_of_the_cell": [0.0, 0.0, 0.0], "nearby_atoms_in_r²SCAN_in_Å_from_the_guest_with_x_along_a_and_y_in_the_plane_of_a_and_b": [["As", 0.0, 0.0, 0.0], ["O", 0.74, -1.23, -1.23], ["O", -1.23, 0.74, -1.23], ["O", -1.23, -1.23, 0.74], ["O", -0.74, 1.23, 1.23], ["O", 1.23, -0.74, 1.23], ["O", 1.23, 1.23, -0.74], ["In", 2.17, 0.03, -2.53], ["In", -2.17, -0.02, 2.53], ["In", -2.53, 2.17, 0.03], ["In", 2.53, -2.17, -0.03], ["In", 0.03, -2.53, 2.17], ["In", -0.03, 2.53, -2.17]]}, "notes": {"on all the methods": ["These values are for this defect alone, spread at random, with no clusters or precipitates. The higher concentrations may be far more than the crystal can dissolve.", "A charged defect comes with free carriers or with other defects that balance its charge, and their own scattering is left out, as is any heat that carriers conduct. For a shallow dopant, the free carriers can scatter more than the dopant does.", "The charge's pull on the ions is included only within the supercell. In 16 tests in r²SCAN, carrying it on to 11 Å by Coulomb's law typically raised the added resistivity by about 10% (from −4 to +21%), so it's probably a little low here, unless other charges screen that pull. The rates at the lowest frequencies typically rose by half, and at most nearly threefold, while some others fell. In 56 more tests it moved the lowest resonance by over 10% in about a tenth, and at most by a factor of two.", "Spin–orbit coupling is left out.", "In r²SCAN, the added resistivity at 1e20 per cm³ changes by 3% without the finest mesh of wavevectors, by relaxation times, and by 8.8% if the second neighbours' own force constants come from the strain alone.", "The pure crystal's own force constants and scattering rates were calculated once beforehand, in 3,267 core-hours, which the runs below leave out.", "VASP prints its BRMIX warning once in a charged cell's first, rough run, since that starts from neutral atoms' density. That one is harmless."]}, "run_times": ["r²SCAN relaxation in VASP (80 atoms): 704 s on 16 vCPUs (AMD EPYC).", "r²SCAN force constants in VASP (80 atoms): 2,035 s on 16 vCPUs (AMD EPYC).", "the change in the force constants, and the supercell's stability, 4 runs: 2 to 3 s each on 4 vCPUs (AMD EPYC, Intel Xeon).", "r²SCAN relaxation in VASP (160 atoms): 1,563 s on 32 vCPUs (Intel Xeon).", "r²SCAN force constants in VASP, 2 runs (160 atoms): 2,653 to 4,786 s each on 32 vCPUs (Intel Xeon).", "the T-matrix, and the Boltzmann equation in phono3py, 3 runs: 233 to 235 s each on 16 vCPUs (AMD EPYC).", "the scattering's phase shifts, for any resonances, 3 runs: 89 to 105 s each on 16 vCPUs (Intel Xeon).", "HSE06 relaxation in VASP (80 atoms): 805 s on 32 vCPUs (AMD EPYC).", "HSE06 force constants in VASP, 2 runs (80 atoms): 1,898 to 1,984 s each on 32 vCPUs (AMD EPYC).", "PBEsol relaxation in VASP (80 atoms): 284 s on 16 vCPUs (AMD EPYC).", "PBEsol force constants in VASP (80 atoms): 595 s on 16 vCPUs (AMD EPYC)."]}